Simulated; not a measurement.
{"material": "amorphous Zr₀.₆Si₀.₄O₂ on monolayer WSe₂", "family": "amorphous insulators on monolayer channels", "design": {"channel": "WSe2", "host": "Zr", "guest": "Si", "share": 0.4, "nitrogen": 0}, "what": "one periodic stack of amorphous Zr₀.₆Si₀.₄O₂ and monolayer WSe₂, with two interfaces", "formula": "W12Zr25H8O88Se24Si17", "method": "A stack is periodic, with one perfect trigonal prismatic sheet of 12 formula units between the two faces of a film of the insulator. The film was melted and quenched alone by the learned potential PET-MAD, with every mass set to 25 u, and four hydrogens on each face, which extra anions balance (two H₂O in an oxide). Restraints kept it within 21 Å, the anions apart, and each hydrogen on an anion near its face. That potential, with D3's dispersion, laid the sheet on the film and set the stack's height. Then r²SCAN+rVV10 relaxed its atoms for up to about eight steps at Γ, and r²SCAN at one other k-point lined up the sheet and the film's middle by the potentials at their atoms. The insulator's edges are medians over 6 cells of the glass alone, which PET-MAD quenched and r²SCAN relaxed. They are from PBE0 with 1/ε∞ of exact exchange, in one snapshot of PET-MAD's zero-point and 300 K vibrations. The sheet is cut from the 2H crystal, as r²SCAN+rVV10 relaxes that. Its edges are the free sheet's in HSE06, each moved as spin–orbit coupling moves r²SCAN's. The code is our DFT code, but for the crystal, the spin–orbit shifts and the glass's ε∞, which are VASP's.", "check_against_measurements": {"summary": "This method failed its check, against 20 barriers for holes by photoemission on MoS₂ and WS₂ of one or more layers. A change of insulator was 1.31 eV off (root mean square), where 0.5 was allowed and predicting no change gives 1.28. The values were 1.0 eV off, and the worst, one each of TiO₂ and ZnO, 2.5 eV. Three changes of channel on silica were 0.95 eV off, against 0.57. Six conduction edges by internal photoemission were from 0.4 eV too low to 1.4 eV too high. These figures are from before hydrogen was tethered to the anions in the melt. The channel's gap, which the barrier for electrons subtracts, is unchecked, as are the density, the permittivity and the bonds.", "properties": {}}, "caveats": ["The barriers rest on the dipoles of the film's faces, which the potential and the assumed amount of hydrogen set, and the standard errors leave that out. The potential feels no long-range field, and nothing keeps a film unpolarised. So a stack's barriers are for the film's middle, between faces whose own can differ by 2 eV. An insulator that is grown on a sheet may meet it quite differently, and its screening of the sheet's gap isn't included.", "A stack has a gap if r²SCAN gives it over 0.3 eV at its one k-point. The others are averaged in, and the mean is unsound if they are the majority.", "By our own rule, a cell is partly crystallised if its cations' strongest Bragg peak is over half a perfect crystal's. Glassy ones have 0.15 to 0.4 of it, and some lie between.", "The hybrid's gaps of these glasses can miss those of real films by about 2 eV either way. Silica's is 9.9 eV against a measured 8.9 (Afanas'ev and Stesmans, 2000).", "The quick quench leaves defects in some films, such as molecules of water, or silicon with under four anions."], "this_stack": {"electron_barrier_ev": 0.984, "hole_barrier_ev": 3.984, "r2scan_gap_at_one_k_point_ev": 2.288}, "mean_of_all_stacks": {"electron_barrier_ev": 1.179, "hole_barrier_ev": 3.785, "percent_with_a_gap": 100.0}, "partly_crystallised": false, "strongest_bragg_peak_of_the_cations": 0.22, "closest_pair_across_without_hydrogen": {"atoms": "Se–O", "angstrom": 2.91}, "hydrogens_on_no_anion": 0, "oxygens_with_two_or_more_hydrogens": 1, "silicons_with_under_four_anions": 0, "quench_ps": 14.4, "structure_from_learned_potential": {"lattice_angstrom": [[11.424, 0.0, 0.0], [-5.712, 9.894, 0.0], [0.0, 0.0, 26.057]], "sites_fractional": [["W", 0.1497, 0.6683, 0.0671], ["Se", 0.8159, 0.3342, 0.0026], ["Se", 0.8163, 0.3347, 0.1304], ["W", 0.3166, 0.0032, 0.0671], ["Se", 0.9836, 0.6684, 0.0028], ["Se", 0.9825, 0.6676, 0.1299], ["W", 0.15, 0.1681, 0.0668], ["Se", 0.816, 0.8345, 0.0031], ["Se", 0.8166, 0.8355, 0.1307], ["W", 0.3166, 0.5016, 0.0674], ["Se", 0.983, 0.1677, 0.0028], ["Se", 0.9821, 0.1674, 0.1298], ["W", 0.4838, 0.8363, 0.0677], ["Se", 0.1508, 0.5021, 0.0032], ["Se", 0.1489, 0.501, 0.1306], ["W", 0.4831, 0.3348, 0.0671], ["Se", 0.1501, 0.0018, 0.0029], ["Se", 0.1493, 0.0017, 0.1309], ["W", 0.6501, 0.6684, 0.0673], ["Se", 0.317, 0.3355, 0.0032], ["Se", 0.3159, 0.3346, 0.1309], ["W", 0.8152, 0.0011, 0.0666], ["Se", 0.4833, 0.6691, 0.0038], ["Se", 0.483, 0.6686, 0.1314], ["W", 0.6494, 0.1681, 0.0668], ["Se", 0.3171, 0.8359, 0.0048], ["Se", 0.3154, 0.8363, 0.1303], ["W", 0.8155, 0.5008, 0.0665], ["Se", 0.4832, 0.1687, 0.0029], ["Se", 0.4835, 0.1689, 0.1311], ["W", 0.9831, 0.8353, 0.0667], ["Se", 0.6492, 0.5018, 0.003], ["Se", 0.6498, 0.5012, 0.1308], ["W", 0.9825, 0.3347, 0.0665], ["Se", 0.6488, 0.0014, 0.0028], ["Se", 0.6502, 0.0028, 0.1311], ["O", 0.1674, 0.8373, 0.496], ["Si", 0.3218, 0.7536, 0.7382], ["Zr", 0.6116, 0.2534, 0.3256], ["O", 0.8715, 0.2394, 0.6719], ["Zr", 0.4006, 0.8889, 0.3893], ["Zr", 0.9811, 0.8492, 0.4977], ["Si", 0.6897, 0.777, 0.58], ["Zr", 0.1968, 0.7961, 0.8452], ["Si", 0.1453, 0.4202, 0.2662], ["Zr", 0.2448, 0.97, 0.685], ["O", 0.1974, 0.1087, 0.6491], ["O", 0.1025, 0.9713, 0.5547], ["O", 0.9356, 0.0003, 0.4534], ["O", 0.785, 0.3678, 0.2933], ["O", 0.6077, 0.1144, 0.7708], ["O", 0.1838, 0.3937, 0.3244], ["O", 0.8441, 0.8676, 0.6751], ["O", 0.5493, 0.0884, 0.2771], ["Zr", 0.4392, 0.8589, 0.6179], ["O", 0.7577, 0.5659, 0.6879], ["O", 0.6046, 0.7436, 0.5287], ["O", 0.816, 0.1832, 0.8324], ["O", 0.5889, 0.0267, 0.6741], ["O", 0.514, 0.1085, 0.3903], ["Si", 0.018, 0.2448, 0.669], ["O", 0.9118, 0.9825, 0.2614], ["O", 0.8813, 0.7992, 0.7857], ["O", 0.7733, 0.857, 0.3628], ["O", 0.3359, 0.9727, 0.6094], ["O", 0.6709, 0.03, 0.3442], ["O", 0.5102, 0.5056, 0.3763], ["O", 0.3385, 0.6616, 0.6208], ["O", 0.5902, 0.9512, 0.8444], ["O", 0.4194, 0.1073, 0.7117], ["Si", 0.6493, 0.0259, 0.2812], ["Si", 0.5977, 0.5229, 0.3246], ["Zr", 0.8472, 0.5571, 0.4303], ["O", 0.7925, 0.3922, 0.4891], ["O", 0.3361, 0.8295, 0.8944], ["O", 0.1122, 0.6543, 0.5571], ["O", 0.1025, 0.2622, 0.4843], ["O", 0.1017, 0.8997, 0.8469], ["Zr", 0.7653, 0.0077, 0.6741], ["O", 0.0033, 0.8359, 0.3226], ["Si", 0.0614, 0.7891, 0.3698], ["Zr", 0.3151, 0.3043, 0.6219], ["O", 0.2068, 0.1139, 0.4721], ["O", 0.7921, 0.1267, 0.2526], ["O", 0.4313, 0.527, 0.4677], ["O", 0.9789, 0.78, 0.423], ["O", 0.0489, 0.2104, 0.7248], ["O", 0.3467, 0.2199, 0.559], ["O", 0.2968, 0.4151, 0.5642], ["Si", 0.6609, 0.5133, 0.6363], ["O", 0.0508, 0.4879, 0.2675], ["Zr", 0.9072, 0.5118, 0.5564], ["O", 0.2927, 0.5203, 0.2426], ["O", 0.4754, 0.1037, 0.5], ["Zr", 0.6173, 0.2249, 0.4524], ["O", 0.0108, 0.0603, 0.8144], ["Zr", 0.9511, 0.3367, 0.4711], ["O", 0.7729, 0.165, 0.4505], ["O", 0.0234, 0.3566, 0.4011], ["O", 0.1556, 0.359, 0.6426], ["Si", 0.5397, 0.4976, 0.4364], ["O", 0.9945, 0.4974, 0.6307], ["O", 0.5639, 0.871, 0.4338], ["O", 0.9871, 0.3812, 0.546], ["Si", 0.0275, 0.9334, 0.8005], ["O", 0.3418, 0.7819, 0.237], ["O", 0.8499, 0.8623, 0.5635], ["O", 0.3986, 0.7567, 0.3415], ["O", 0.133, 0.1979, 0.3925], ["O", 0.6017, 0.8758, 0.2603], ["Si", 0.6545, 0.1111, 0.8294], ["O", 0.6979, 0.5939, 0.4469], ["Si", 0.0532, 0.5489, 0.7695], ["O", 0.9538, 0.1068, 0.6322], ["Zr", 0.7492, 0.9856, 0.4035], ["O", 0.502, 0.4061, 0.6469], ["Zr", 0.8629, 0.4249, 0.6876], ["O", 0.6704, 0.2877, 0.695], ["Zr", 0.1759, 0.5154, 0.587], ["O", 0.1066, 0.9361, 0.7459], ["O", 0.127, 0.3641, 0.8351], ["O", 0.635, 0.7015, 0.8288], ["O", 0.8443, 0.6569, 0.2435], ["O", 0.5898, 0.6372, 0.2885], ["O", 0.5375, 0.3691, 0.3038], ["O", 0.9455, 0.1633, 0.3321], ["O", 0.3009, 0.7597, 0.4485], ["O", 0.3084, 0.8242, 0.6861], ["O", 0.9968, 0.6217, 0.3634], ["O", 0.9768, 0.6123, 0.7349], ["O", 0.5884, 0.1703, 0.8698], ["O", 0.9545, 0.391, 0.7556], ["Si", 0.1713, 0.6862, 0.4939], ["O", 0.8878, 0.6575, 0.515], ["Si", 0.0752, 0.2837, 0.3626], ["O", 0.0479, 0.8272, 0.6545], ["Zr", 0.9261, 0.5571, 0.2898], ["Zr", 0.9091, 0.7518, 0.714], ["Zr", 0.6192, 0.8414, 0.7929], ["O", 0.2012, 0.5985, 0.7441], ["O", 0.6622, 0.6415, 0.6093], ["O", 0.7109, 0.3728, 0.3946], ["Si", 0.9311, 0.1313, 0.2695], ["O", 0.7441, 0.4562, 0.6036], ["Zr", 0.3159, 0.3226, 0.5007], ["O", 0.1062, 0.7376, 0.2526], ["Zr", 0.9844, 0.2169, 0.7965], ["Si", 0.572, 0.1356, 0.7127], ["O", 0.0299, 0.5642, 0.4656], ["Zr", 0.8195, 0.7998, 0.2986], ["Zr", 0.4358, 0.6952, 0.2769], ["O", 0.4895, 0.3442, 0.4592], ["O", 0.6442, 0.869, 0.6168], ["O", 0.4656, 0.7612, 0.744], ["O", 0.0722, 0.601, 0.8284], ["Zr", 0.3038, 0.0131, 0.5372], ["O", 0.7614, 0.5968, 0.3354], ["Zr", 0.4484, 0.7277, 0.4904], ["O", 0.2494, 0.5922, 0.5118], ["O", 0.0592, 0.2634, 0.2428], ["O", 0.4323, 0.8552, 0.5425], ["O", 0.3015, 0.8431, 0.7825], ["Si", 0.0853, 0.1331, 0.4493], ["O", 0.223, 0.8748, 0.372], ["O", 0.7609, 0.9814, 0.7483], ["Zr", 0.0021, 0.9587, 0.6196], ["H", 0.889, 0.6893, 0.2108], ["H", 0.1153, 0.8223, 0.264], ["H", 0.2007, 0.7498, 0.2468], ["H", 0.3938, 0.8793, 0.2381], ["H", 0.7191, 0.7005, 0.8266], ["H", 0.4335, 0.8767, 0.8894], ["H", 0.1283, 0.4316, 0.8573], ["H", 0.6142, 0.2638, 0.8666]]}, "structure_after_r2scan": {"lattice_angstrom": [[11.424, 0.0, 0.0], [-5.712, 9.894, 0.0], [0.0, 0.0, 26.057]], "sites_fractional": [["W", 0.0995, 0.6733, 0.0645], ["Se", 0.7657, 0.3399, 0.9998], ["Se", 0.7654, 0.3405, 0.1281], ["W", 0.2649, 0.0087, 0.0646], ["Se", 0.9331, 0.6742, 0.0], ["Se", 0.9322, 0.674, 0.1268], ["W", 0.0989, 0.1742, 0.0642], ["Se", 0.7659, 0.8409, 0.9995], ["Se", 0.7656, 0.8406, 0.128], ["W", 0.2659, 0.507, 0.0645], ["Se", 0.9322, 0.1741, 0.9998], ["Se", 0.9311, 0.1729, 0.1278], ["W", 0.4325, 0.8413, 0.0642], ["Se", 0.0999, 0.5075, 0.0001], ["Se", 0.0994, 0.5067, 0.1287], ["W", 0.4328, 0.3414, 0.0641], ["Se", 0.0994, 0.0085, 0.9998], ["Se", 0.0982, 0.0078, 0.1287], ["W", 0.5998, 0.6739, 0.0637], ["Se", 0.2657, 0.3408, 0.0001], ["Se", 0.2663, 0.3404, 0.1285], ["W", 0.7646, 0.0068, 0.0637], ["Se", 0.4321, 0.6737, 0.0002], ["Se", 0.4338, 0.6747, 0.128], ["W", 0.5991, 0.1732, 0.0638], ["Se", 0.2638, 0.8419, 0.0016], ["Se", 0.2658, 0.8417, 0.1283], ["W", 0.7645, 0.5063, 0.0637], ["Se", 0.4321, 0.1738, 0.0001], ["Se", 0.4334, 0.175, 0.1283], ["W", 0.9328, 0.8422, 0.0637], ["Se", 0.5988, 0.507, 0.9995], ["Se", 0.5993, 0.5077, 0.1283], ["W", 0.9325, 0.3408, 0.0641], ["Se", 0.5975, 0.0061, 0.9992], ["Se", 0.599, 0.0072, 0.1283], ["O", 0.1811, 0.834, 0.4931], ["Si", 0.3526, 0.7609, 0.7431], ["Zr", 0.6223, 0.2506, 0.3258], ["O", 0.8917, 0.2411, 0.6737], ["Zr", 0.4076, 0.8876, 0.3891], ["Zr", 0.002, 0.8558, 0.4973], ["Si", 0.7059, 0.7838, 0.5797], ["Zr", 0.2153, 0.7967, 0.8496], ["Si", 0.1612, 0.4211, 0.2646], ["Zr", 0.2627, 0.9703, 0.6879], ["O", 0.2137, 0.1073, 0.6513], ["O", 0.1227, 0.9564, 0.5582], ["O", 0.9362, 0.0042, 0.4498], ["O", 0.7977, 0.3671, 0.296], ["O", 0.6152, 0.1013, 0.7735], ["O", 0.1999, 0.3975, 0.3234], ["O", 0.8598, 0.8655, 0.6737], ["O", 0.5663, 0.0862, 0.2771], ["Zr", 0.4533, 0.8573, 0.6204], ["O", 0.7765, 0.5656, 0.6845], ["O", 0.6154, 0.7543, 0.5295], ["O", 0.8338, 0.1871, 0.8308], ["O", 0.6079, 0.0312, 0.6751], ["O", 0.5232, 0.1051, 0.3909], ["Si", 0.0378, 0.2454, 0.6704], ["O", 0.9263, 0.9811, 0.2586], ["O", 0.8784, 0.8077, 0.7831], ["O", 0.7764, 0.8558, 0.3624], ["O", 0.3534, 0.9723, 0.6149], ["O", 0.6974, 0.047, 0.3454], ["O", 0.5158, 0.5053, 0.3773], ["O", 0.3481, 0.6609, 0.6193], ["O", 0.6335, 0.936, 0.8409], ["O", 0.4367, 0.1097, 0.7138], ["Si", 0.6724, 0.0312, 0.2825], ["Si", 0.6083, 0.5228, 0.3268], ["Zr", 0.8514, 0.5587, 0.4278], ["O", 0.8015, 0.3942, 0.4877], ["O", 0.3507, 0.8195, 0.8988], ["O", 0.1212, 0.6533, 0.5559], ["O", 0.1052, 0.2602, 0.4842], ["O", 0.1002, 0.8825, 0.8462], ["Zr", 0.7829, 0.0115, 0.6747], ["O", 0.0109, 0.8415, 0.3232], ["Si", 0.0692, 0.7918, 0.3691], ["Zr", 0.3293, 0.3022, 0.6217], ["O", 0.1945, 0.0983, 0.474], ["O", 0.8124, 0.1316, 0.2525], ["O", 0.4386, 0.527, 0.4698], ["O", 0.9877, 0.7823, 0.4226], ["O", 0.0728, 0.2128, 0.7257], ["O", 0.3531, 0.2119, 0.5593], ["O", 0.3026, 0.4065, 0.5633], ["Si", 0.6754, 0.516, 0.6338], ["O", 0.0632, 0.4855, 0.267], ["Zr", 0.9155, 0.5124, 0.554], ["O", 0.3075, 0.5263, 0.2416], ["O", 0.4864, 0.1066, 0.5012], ["Zr", 0.6284, 0.2237, 0.4528], ["O", 0.0271, 0.0613, 0.8164], ["Zr", 0.9611, 0.3368, 0.4696], ["O", 0.7801, 0.1651, 0.4519], ["O", 0.0282, 0.3485, 0.3989], ["O", 0.1715, 0.3622, 0.6431], ["Si", 0.5429, 0.4947, 0.4374], ["O", 0.0019, 0.4961, 0.6295], ["O", 0.5686, 0.8695, 0.4344], ["O", 0.9965, 0.3817, 0.5446], ["Si", 0.0332, 0.9291, 0.8014], ["O", 0.3662, 0.7958, 0.2362], ["O", 0.8664, 0.8701, 0.563], ["O", 0.412, 0.7613, 0.3404], ["O", 0.154, 0.2069, 0.3937], ["O", 0.6293, 0.8787, 0.2651], ["Si", 0.6722, 0.0922, 0.8298], ["O", 0.7012, 0.5878, 0.4493], ["Si", 0.0787, 0.5552, 0.7702], ["O", 0.9741, 0.1085, 0.6333], ["Zr", 0.7572, 0.9832, 0.4052], ["O", 0.5171, 0.4087, 0.6458], ["Zr", 0.8829, 0.4247, 0.6903], ["O", 0.6918, 0.289, 0.7012], ["Zr", 0.1826, 0.5124, 0.5869], ["O", 0.1132, 0.9288, 0.7474], ["O", 0.1463, 0.3649, 0.8349], ["O", 0.6279, 0.6655, 0.8302], ["O", 0.8533, 0.6529, 0.2474], ["O", 0.6023, 0.6361, 0.2894], ["O", 0.5506, 0.3696, 0.3055], ["O", 0.9702, 0.1608, 0.3294], ["O", 0.3091, 0.752, 0.4472], ["O", 0.3373, 0.8301, 0.6904], ["O", 0.0073, 0.6249, 0.3625], ["O", 0.9948, 0.6135, 0.7363], ["O", 0.5941, 0.1263, 0.8746], ["O", 0.9825, 0.3968, 0.7555], ["Si", 0.1798, 0.6815, 0.4925], ["O", 0.9036, 0.664, 0.5136], ["Si", 0.0916, 0.2847, 0.3608], ["O", 0.0656, 0.8269, 0.6565], ["Zr", 0.9407, 0.5544, 0.2894], ["Zr", 0.9233, 0.751, 0.7136], ["Zr", 0.6619, 0.8253, 0.7915], ["O", 0.2277, 0.6062, 0.7454], ["O", 0.6767, 0.6463, 0.6082], ["O", 0.717, 0.37, 0.3948], ["Si", 0.951, 0.132, 0.2669], ["O", 0.7478, 0.4557, 0.5975], ["Zr", 0.3198, 0.3094, 0.5014], ["O", 0.122, 0.7407, 0.255], ["Zr", 0.0028, 0.219, 0.7968], ["Si", 0.5887, 0.1342, 0.716], ["O", 0.0382, 0.5611, 0.4643], ["Zr", 0.8262, 0.8017, 0.2977], ["Zr", 0.4511, 0.7016, 0.2753], ["O", 0.4899, 0.3393, 0.4587], ["O", 0.6578, 0.8715, 0.6175], ["O", 0.4968, 0.7676, 0.7473], ["O", 0.0954, 0.6049, 0.8291], ["Zr", 0.3227, 0.9912, 0.54], ["O", 0.7702, 0.5982, 0.3413], ["Zr", 0.4553, 0.7236, 0.49], ["O", 0.2582, 0.5899, 0.5121], ["O", 0.0791, 0.2653, 0.2406], ["O", 0.4257, 0.8591, 0.5435], ["O", 0.3233, 0.8451, 0.7871], ["Si", 0.0875, 0.1336, 0.4479], ["O", 0.2313, 0.8749, 0.3722], ["O", 0.7891, 0.9907, 0.7472], ["Zr", 0.0208, 0.958, 0.6203], ["H", 0.8889, 0.681, 0.213], ["H", 0.1255, 0.8259, 0.2613], ["H", 0.2167, 0.7578, 0.2472], ["H", 0.4151, 0.8937, 0.2369], ["H", 0.6903, 0.6361, 0.8396], ["H", 0.4424, 0.8738, 0.9105], ["H", 0.1536, 0.4264, 0.8614], ["H", 0.619, 0.219, 0.8797]]}, "definitions": "The barrier for holes is the channel's valence edge less the insulator's, and that for electrons is the insulator's conduction edge less the channel's. By our own rule, the glass's valence edge passes over one filled level for every 20 anions, which in oxides usually puts it 0.2 to 0.7 eV under the highest, and with nitrogen can put it further. Its conduction edge passes over up to as many empty levels that are spread over fewer than ten atoms.", "run_times": ["r²SCAN and HSE06 on the channel in our DFT code, 2 runs (3 to 12 atoms): 24 to 45 s each on 16 vCPUs (AMD EPYC, Intel Xeon).", "melt, quench and vibrations of the glass with PET-MAD, 6 runs (105 atoms): 1,181 to 1,304 s each on 4 vCPUs (Intel Xeon).", "r²SCAN relaxation of the glass in our DFT code, 6 runs (105 atoms): 92 to 478 s each on 16 vCPUs (AMD EPYC, Intel Xeon).", "levels of the glass in our DFT code, once with HSE06 and twice with dielectric-dependent PBE0, 6 runs (105 atoms): 206 to 408 s each on 16 vCPUs (AMD EPYC, Intel Xeon).", "melt and quench of the film with PET-MAD, 16 runs (138 atoms): 1,453 to 2,209 s each on 4 vCPUs (AMD EPYC, Intel Xeon).", "relaxation of the sheet on the film with PET-MAD and D3, 16 runs (174 atoms): 451 to 683 s each on 4 vCPUs (AMD EPYC).", "r²SCAN+rVV10 relaxation of the stack in our DFT code, 16 runs (174 atoms): 61 to 238 s each on 16 vCPUs (AMD EPYC, Intel Xeon)."]}